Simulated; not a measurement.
{"formula": "ThPtSn", "space_group": "F-43m", "property": "Mössbauer parameters", "of": {"nucleus": "119Sn"}, "method": {"name": "r²SCAN", "program": "dft", "known_error": "In our tests its isomer shifts missed 27 measured ones by 0.12 mm/s on average, and its splittings were typically a quarter off, and too large for tin(II)."}, "notes": ["The parameters are for atoms at rest. Velocities are for the γ ray of 23.87 keV.", "The isomer shift is against CaSnO₃ or SnO₂, from the density at the nucleus by a straight line that is fitted to the measured shifts of 27 sites. How well it ranks similar crystals hasn't been tested.", "The values leave out spin–orbit coupling.", "The remaining notes are on the crystal's structure and ground state.", "In an intermetallic compound, boride, carbide or silicide of a transition metal, the gap in r²SCAN can be too wide as well as too narrow.", "With spin–orbit coupling a gap in r²SCAN is usually too narrow, so it needn't be nearer the real one than the gap without."], "values": {"sites": {"Sn": {"isomer_shift_mm_per_s": 1.82, "quadrupole_splitting_mm_per_s": 0}}}, "structure": {"cell": {"a": 6.797}, "sites": [["Th", "4a", 0, 0, 0], ["Pt", "4c", 0.25, 0.25, 0.25], ["Sn", "4b", 0.5, 0.5, 0.5]], "relaxed_in": "r²SCAN", "starting_structure": "a calculated one from the Materials Project"}, "ground_state": {"method": "r²SCAN", "program": "dft", "energy_above_hull_meV_per_atom": 0, "magnetic_order": "none"}, "notes_on_the_results": {"notes": ["By Löwdin's projections, Sn's valence shell holds 1.41 s and 2.98 p electrons. These counts move charge from anions to cations, so they compare only between sites with like neighbours, and to about 0.03 electron. In a few test crystals an s electron was worth about +3.6 mm/s of shift, and a p electron −0.4."]}, "run_times": {"this_property": ["r²SCAN single point with electric field gradients (3 atoms, 8×8×8 k-mesh): 4 s on 4 vCPUs (AMD EPYC).", "r²SCAN single point (3 atoms, 8×8×8 k-mesh): 4 s on 4 vCPUs (AMD EPYC).", "Together these used 32 vCPU-seconds."]}}